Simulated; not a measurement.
{"formula": "Ba5Al5Si", "space_group": "P-6m2", "property": "surface energy and work function", "of": {"face": "(1 0 -1 0)", "terminations": ["2 Ba, with 2 Al at 0.81 Å beneath it as cut", "Al, with Ba2Si at 0.11 Å beneath it as cut"]}, "method": {"name": "r²SCAN on a slab", "program": "dft", "known_error": "In our r²SCAN tests, work functions were 0.2 eV too low on average and up to 0.7 (37 faces of 16 crystals), and five elements' mean surface energies within 21% of measurement; compounds' are untested."}, "notes": ["The surface stress is rough: in our test on one face of a metal, it went from 0.8 to 1.9 N/m with the mesh and the thickness.", "The cut breaks 15.0 Ba–Al (3.46 to 3.73 Å), 9.0 Ba–Ba (3.72 to 4.09 Å), 7.5 Ba–Si (3.46 to 4.09 Å) and 3.0 Al–Al (2.80 Å) bonds per nm², for the two new faces together.", "The slab's two sides differ, so its energy and stress are their means, and any pair of numbers is in the order of the terminations.", "The slab is bare and stoichiometric. A learned potential (PET-OMat) chose its cut and starting positions, from which r²SCAN relaxed it, with its middle held. A reconstruction may have been missed, and no other thickness was tried."], "structure": {"cell": {"a": 5.987, "c": 11.119}, "sites": [["Ba", "1a", 0, 0, 0], ["Ba", "2h", "1/3", "2/3", 0.3205], ["Ba", "2i", "2/3", "1/3", 0.1975], ["Al", "2g", 0, 0, 0.3231], ["Al", "3k", 0.8226, 0.1774, 0.5], ["Si", "1c", "1/3", "2/3", 0]], "relaxed_in": "r²SCAN", "starting_structure": "a calculated one from the Open Quantum Materials Database", "slab": {"atoms": 22, "thickness_A": 10.4, "surface_cell": {"a": 5.99, "b": 11.12, "gamma": 90.0}}}, "values": {"mean_surface_energy_J_per_m2": 0.62, "work_function_eV": [2.44, 2.45], "mean_tensile_surface_stress_averaged_over_directions_N_per_m": 0.4, "outer_atoms_move_out_from_slab_middle_A": [{"Ba": 0.04}, {"Al": -0.23}]}, "ground_state": {"method": "r²SCAN", "program": "dft", "energy_above_hull_meV_per_atom": 14, "magnetic_order": "none"}, "notes_on_the_results": {"notes": ["Another cut of this face gives 0.65 J/m², as the mean of its two sides."]}, "run_times": {"this_property": ["The learned potential PET-OMat, first guess at the structure, which DFT may not use (11 atoms): 7 s on 4 vCPUs (Intel Xeon).", "The learned potential PET-OMat, screening and relaxations of candidate slabs, 3 runs (at most 112 atoms): from 70 s (1 face) to 4.1 min (12 faces) on 16 vCPUs, summing to 6.5 min.", "r²SCAN relaxation in a fixed cell, 6 runs (cell with vacuum): from 12 s (11 atoms, 49 k-points, 5 steps) to 2.5 min (33 atoms, 21 k-points, 6 steps) on 16 vCPUs, summing to 7.3 min.", "r²SCAN single point, 2 runs (11 atoms): 28 s (600 k-points) and 54 s (100 k-points, cell with vacuum) on 4 vCPUs (Intel Xeon).", "r²SCAN single point, 8 runs: from 20 s (11 atoms, 650 k-points) to 80 s (33 atoms, 50 k-points, cell with vacuum) on 16 vCPUs, summing to 5.6 min.", "Together these used 5.3 vCPU-hours.", "These runs were for 6 cuts of its faces together."]}}